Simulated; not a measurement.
{"formula": "La3Pd4", "space_group": "Cmcm", "property": "plasma frequency and Fermi velocity", "method": {"name": "r²SCAN", "program": "The DFT code and BoltzTraP2 26.3.1", "known_error": "In our tests on 28 metals, its plasma frequencies missed the measured ones by 13% in the median and were mostly too high, most of all in the magnets Fe and FeSn, at 1.7 and 2.6 times the measured."}, "notes": ["BoltzTraP2 interpolated the bands from 5478 irreducible k-points. The sums over the Fermi surface are at 300 K, without spin–orbit coupling. The plasma frequency is Drude's, unscreened. All electrons are taken to have one mean free path λ, which isn't calculated. Correlations that make electrons heavier are left out."], "values": {"plasma_frequency_eV": 2.79, "rms_fermi_velocity_1e5_m_per_s": 3.32, "resistivity_times_mean_free_path_1e-16_ohm_m2": 22.7, "lowest_plasma_frequency_eV": 2.46, "highest_plasma_frequency_eV": 3.0, "resistivity_times_mean_free_path_along_best_axis_1e-16_ohm_m2": 20.0, "resistivity_times_mean_free_path_along_worst_axis_1e-16_ohm_m2": 27.5}, "structure": {"cell": {"a": 4.091, "b": 10.714, "c": 15.197}, "sites": [["La", "4c", 0, 0.0689, 0.25], ["La", "8f", 0, 0.341, 0.0945], ["Pd", "4a", 0, 0, 0], ["Pd", "4c", 0, 0.7922, 0.25], ["Pd", "8f", 0, 0.377, 0.6043]], "relaxed_in": "r²SCAN", "starting_structure": "a calculated one from the Alexandria database"}, "ground_state": {"method": "r²SCAN", "program": "dft", "energy_above_hull_meV_per_atom": 22, "magnetic_order": "none"}, "notes_on_the_results": {"notes": ["The plasma frequency is 3.00 eV along a, 2.89 along c and 2.46 along b, with a root mean square of 2.79. On their own k-mesh, these sums have 0.65 states per eV and atom at the Fermi level.", "The resistivity times λ is 20.0 × 10⁻¹⁶ Ω m² along a, 21.8 along c and 27.5 along b, with a harmonic mean of 22.7.", "The remaining notes are on the crystal's structure and ground state.", "Another structure of this formula, one from the Materials Project in space group R-3, lies 13 meV per atom below the crystal."]}, "run_times": {"this_property": ["r²SCAN single point with band energies, 20 runs (14 atoms, 180 k-points): from 15 s (bands at 60 k-points) to 64 s (bands at 697 k-points) on 16 vCPUs, summing to 13 min.", "BoltzTraP2, band interpolation and Boltzmann transport, 5 runs (14 atoms, 6 bands): from 3 s (60 irreducible k-points) to 28 s (2,092 irreducible k-points) on 4 vCPUs (AMD EPYC), summing to 41 s.", "BoltzTraP2, band interpolation and Boltzmann transport (14 atoms, 6 bands, 5,478 irreducible k-points): 88 s on 32 vCPUs (Intel Xeon).", "Together these used 4.4 vCPU-hours."]}}